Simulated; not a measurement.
{"formula": "Eu6OsO12", "space_group": "R-3", "property": "relaxed structure and formation energy", "method": {"name": "r²SCAN", "program": "our DFT code", "known_error": "On oxides and halides in our tests, it missed measured formation enthalpies by 0.07 eV per atom and volumes by 1% on average. Its competing phases and elements may have used any of our builds. Put on one zero, their energies agreed within 0.13 meV per atom in nine of ten, but about one magnetic run in fifty ended in another state."}, "notes": ["A learned potential took the relaxation's first steps, and DFT finished it. No distortion of lower symmetry was looked for, except any that an order of spins or orbitals brings, so the crystal may be unstable against one.", "The values with spin–orbit coupling rest on a further run, with no atom moved and the spins started along c. All the others leave it out. In our tests on six compounds, our DFT code and VASP differed by 0.01 eV per atom on average in the coupling's effect on the formation energy.", "The hull is built from a list of measured and predicted phases of these elements, in the same method. Most of those were relaxed by a learned potential and then loosely by DFT, which in a few left the potential's cell as it was.", "In our tests the cohesive energies of 22 transition metals missed by 0.4 eV per atom on average, and a compound carries its elements' errors in proportion.", "The states at the Fermi level are averaged over about 0.1 eV.", "A label such as O1 counts that element's sites, in the structure's order.", "The formation energy is relative to distorted bcc Eu (antiferromagnetic in r²SCAN), hcp Os and O₂ molecules.", "Our list of phases has no other structure of this formula, so none was compared.", "r²SCAN can make the volume of a compound of divalent Eu 5% too small. It also binds trivalent Eu too weakly, by about 0.6 eV for each Eu atom beyond its usual error, in our test against measurement.", "The magnetic orders were compared without spin–orbit coupling, which is strong on Os, and can change which is lowest.", "r²SCAN can give a metal moments that are too large, or that the real one lacks, and can choose the wrong order."], "caution": "Some of these results are doubtful; see the notes after them.", "values": {"formation_energy_eV_per_atom": -2.78, "energy_above_hull_meV_per_atom": 0, "cohesive_energy_eV_per_atom": 5.69, "band_gap_eV": 0.0, "states_at_fermi_level_per_eV_per_atom": 0.71, "unenhanced_sommerfeld_coefficient_mJ_per_K2_per_mol_of_atoms": 1.67, "density_g_per_cm3": 7.92, "volume_Å3_per_atom": 14.28, "magnetic_order": "ferromagnetic", "kind_of_order_is_decided_in_this_method": false, "net_moment_μB_per_formula_unit": 38.0, "formation_energy_with_spin_orbit_eV_per_atom": -2.806, "band_gap_with_spin_orbit_eV": 0.0, "states_at_fermi_level_with_spin_orbit_per_eV_per_atom": 0.53, "dimensions_of_bonding": 3, "is_polar": false, "nearest_neighbours_Å": {"Os–O": 1.93, "Eu–O": 2.22}, "neighbours": {"Eu": "7 O at 2.22 to 2.63 Å", "Os": "6 O at 1.93 Å [OsO₆ octahedron, angles 86 to 94°]", "O1": "4 Eu at 2.22 to 2.38 Å", "O2": "1 Os at 1.93 Å and 3 Eu (1 at 2.43, 1 at 2.50 and 1 at 2.63 Å)"}, "shortest_distances_of_other_pairs_Å": {"Eu–Os": 3.62, "Eu–Eu": 3.63}, "lowest_mixture_of_other_formulas": [{"formula": "Eu2O3", "space_group": "Ia-3", "share_of_atoms": 0.526, "formation_energy_eV_per_atom": -3.137}, {"formula": "Eu2OsO6", "space_group": "P2_12_12_1", "share_of_atoms": 0.474, "formation_energy_eV_per_atom": -2.328, "structure_is_by_analogy": true}], "energy_above_that_mixture_meV_per_atom": -26}, "structure": {"cell": {"a": 9.911, "c": 9.565}, "sites": [["Eu", "18f", 0.0464, 0.2563, 0.6498], ["Os", "3a", 0, 0, 0], ["O", "18f", 0.0334, 0.2261, 0.402], ["O", "18f", 0.0432, 0.1823, 0.8923]], "relaxed_in": "r²SCAN", "before_relaxation": {"source": "a guess, made by putting other elements into another crystal's structure, and relaxing or resizing it with learned potentials", "space_group": "R-3", "cell": {"a": 9.934, "c": 9.525}, "sites": [["Eu", "18f", 0.0467, 0.2561, 0.6504], ["Os", "3a", 0, 0, 0], ["O", "18f", 0.0335, 0.2259, 0.4017], ["O", "18f", 0.0416, 0.1829, 0.891]]}}, "notes_on_the_results": {"notes": ["Through its 7 O, Eu shares edges with 8 Eu and 1 Os, and corners with 2 Eu and 1 Os. Through its 6 O, Os shares edges with 6 Eu, and corners with 6 Eu.", "The relaxed crystal is itself among the listed phases, one built by analogy with a form of Er₆OsO₁₂.", "Its Eu has a moment of about 6 μB, which marks it as trivalent, or nearly so. The real trivalent ion has no moment in its ground state, since its orbital moment, which is left out here, cancels its spin. r²SCAN also puts its one empty majority-spin 4f level at or just above the Fermi level, which closes any real gap or makes it far too narrow.", "The magnetic order is undecided, since the lowest states are too close to rank with confidence.", "The Os ions lie on a symmetry axis and, by a rough count from the net moment, may have their d level partly filled, and no run started from a Jahn–Teller distortion that alternates from ion to ion. So r²SCAN could have missed a gap that needs such a distortion, or an order of the orbitals or charges.", "It has no gap, as the valence and conduction bands overlap, by at least 0.12 eV. r²SCAN puts europium's filled 4f states too high, which often closes a gap, and then makes its magnetic order unreliable. In that functional the crystal's electrons nearly fill whole bands, so the real one may well be a semiconductor.", "With spin–orbit coupling any gap is at most 0.05 eV. Spin–orbit coupling's change in the states at the Fermi level is so large that it may come from a sharp peak in the density of states, and is then unreliable."]}, "run_times": {"relaxation_and_ground_state": ["The learned potential PET-OMat, first guess at the structure, which DFT may not use (19 atoms): 10 s on 4 vCPUs (AMD EPYC).", "Our DFT code, r²SCAN single point (19 atoms, 54 k-points, spin-polarised): 20 s on 4 vCPUs (AMD EPYC).", "Our DFT code, r²SCAN single point, 16 runs (spin-polarised): from 4 s (19 atoms, 81 k-points, light settings) to 77 s (38 atoms, 216 k-points) on 16 vCPUs, summing to 7.8 min.", "Our DFT code, r²SCAN relaxation, 2 runs (spin-polarised): 30 s (19 atoms, 160 k-points, 8 steps) and 2.3 min (38 atoms, 96 k-points, 9 steps) on 16 vCPUs (AMD EPYC).", "Our DFT code, r²SCAN single point with band energies, 2 runs (19 atoms, 432 k-points, spin-polarised): 44 s (bands at 57 k-points) and 65 s (bands at 172 k-points) on 16 vCPUs (Intel Xeon).", "Our DFT code, r²SCAN single point with density of states (19 atoms, 81 k-points, 648-point k-mesh for the density of states, spin-polarised): 27 s on 16 vCPUs (Intel Xeon).", "Our DFT code, r²SCAN+SOC single point with density of states (19 atoms, 81 k-points, 648-point k-mesh for the density of states): 14 min on 16 vCPUs (Intel Xeon).", "Our DFT code, r²SCAN+SOC single point with band energies (19 atoms, 81 k-points, bands at 15 k-points): 49 s on 16 vCPUs (Intel Xeon).", "Together these used 7.5 vCPU-hours."]}}